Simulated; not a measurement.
{"formula": "PdAu3", "space_group": "Pm-3m", "property": "relaxed structure and ground state", "method": {"name": "B3LYP", "program": "dft", "in_general": "The crystal is relaxed with density functional theory in a plane-wave PAW code, using B3LYP, a hybrid functional that was fitted to molecules, with a fifth of exact exchange, with spin. DFT starts from a learned potential's guess (PET-MAD or PET-OMat) where that lies near the starting structure, and from the starting structure too where the guess goes far. A few collinear magnetic orders are tried wherever a moment survives, and the relaxation keeps the starting symmetry unless such an order lowers it. All this is at 0 K, for perfectly ordered crystals, without zero-point energy, spin–orbit coupling, a Hubbard U or long-range dispersion forces. Here r²SCAN relaxes each crystal first and searches its magnetic orders. B3LYP then relaxes it again on a coarser k-mesh, and its energy is corrected to the usual mesh by the change that r²SCAN shows between the two. In HSE06, where we tested it, that leaves an error of about 2 meV per atom in an insulator, and up to 20 in a metal. Where both functionals give a crystal no moments and a gap of over 0.15 eV, and r²SCAN shows that the coarser mesh displaces its structure, that is corrected in the same way.", "caveats": ["It usually exists as a random alloy. This is an ordered model of it, of the Cu₃Au type."]}, "notes": ["B3LYP began from r²SCAN's result, and ran on a coarser k-mesh. Its energy is corrected to the usual mesh by the change that r²SCAN shows between the two, which in a metal leaves it uncertain by 5 to 20 meV per atom."], "structure": {"cell": {"a": 4.164}, "sites": [["Pd", "1a", 0, 0, 0], ["Au", "3c", 0, 0.5, 0.5]], "relaxed_in": "B3LYP", "starting_structure": "a calculated one from the Materials Project", "before_relaxation": {"space_group": "Pm-3m", "cell": {"a": 4.071}, "sites": [["Pd", "1a", 0, 0, 0], ["Au", "3c", 0, 0.5, 0.5]]}}, "values": {"volume_Å3_per_atom": 18.05, "density_g_per_cm3": 16.04, "formation_energy_eV_per_atom": -0.1, "band_gap_eV": 0.0, "magnetic_order": "none"}, "notes_on_the_results": {"notes": ["Relaxed PdAu₃: space group Pm-3m, 4 atoms in the primitive cell, 18.05 Å³ per atom, 16.04 g/cm³", "Neighbours: Pd has 12 Au at 2.94 Å [cuboctahedron]. Au has 4 Pd at 2.94 Å and 8 Au at 2.94 Å [cuboctahedron].", "Formation energy: −0.100 eV per atom, from fcc Pd (space group Fm-3m, ferromagnetic in the lowest state that our search found in B3LYP, unlike the real metal) and fcc Au (space group Fm-3m).", "Magnetism: no moments. No lower state with moments came from a search in r²SCAN, or from a start with high spins in B3LYP.", "r²SCAN had relaxed the crystal to 16.82 Å³ per atom.", "Band gap (B3LYP): none, so it is a metal."]}, "run_times": {"this_calculation": ["The learned potential PET-MAD, first guess at the structure, which DFT may not use (4 atoms): 17 s on 4 vCPUs (AMD EPYC).", "r²SCAN single point, 6 runs (4 atoms): from 3 s (128 k-points, spin-polarised) to 4 s (2,916 k-points) on 4 vCPUs (AMD EPYC), summing to 19 s.", "r²SCAN relaxation, 2 runs (4 atoms): 4 s (9×9×9 k-mesh, 5 steps) and 7 s (3,456 k-points, 4 steps) on 4 vCPUs (AMD EPYC).", "B3LYP single point, 3 runs (4 atoms, 500 k-points): from 17 s to 59 s (spin-polarised) on 16 vCPUs, summing to 1.9 min.", "B3LYP relaxation (4 atoms, 500 k-points, 6 steps): 2.8 min on 16 vCPUs (Intel Xeon).", "Together these used 77 vCPU-minutes."]}}